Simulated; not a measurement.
{"formula": "MnSn5Cl12", "space_group": "C2/m", "property": "electric field gradients and quadrupole couplings", "method": {"name": "r²SCAN+U+rVV10 (U = 1.7 eV on Mn)", "program": "dft", "known_error": "In our tests on 74 crystals, none a known magnet or with a U, 83 quadrupole couplings lay typically 10% from the measured ones, but small ones can be far off, and in four salts with nearly degenerate d orbitals Fe's Mössbauer splittings were mostly 1.6 to 3 times too large."}, "notes": ["The gradients are for atoms at rest. Vzz is the tensor's principal value of largest size. A coupling is the size of eQVzz/h, for the isotope's tabulated quadrupole moment Q (Stone, IAEA, INDC(NDS)-0833, 2021). A site's number counts its element's sites in the structure's order.", "Spin–orbit coupling is left out, which can move the gradients at and beside Sn. In our tests it moved some heavy elements' by next to nothing, and Bi's in Bi₂Se₃ by over half.", "The gradients are those of the magnetic state, whose order, uneven filling of the orbitals or slight distortion can give a site a gradient or an asymmetry that the structure's symmetry forbids. Where it makes a site's atoms differ, the largest is given. An NQR line leaves out the hyperfine field of that order, which would split it.", "The remaining notes are on the crystal's structure and ground state.", "In our tests on five chlorides and bromides, the gap in r²SCAN with a U was up to 1.5 eV too narrow.", "r²SCAN+U+rVV10 can choose the wrong magnetic order, or give one to a crystal that really has none."], "caution": "Some of these results are doubtful; see the notes after them.", "structure": {"cell": {"a": 7.184, "b": 12.442, "c": 11.612, "beta": 101.93}, "sites": [["Mn", "2a", 0, 0, 0], ["Sn", "2d", 0, 0.5, 0.5], ["Sn", "4g", 0, 0.3333, 0], ["Sn", "4h", 0, 0.1677, 0.5], ["Cl", "4i", 0.1187, 0, 0.3698], ["Cl", "4i", 0.2615, 0, 0.8791], ["Cl", "8j", 0.1916, 0.1509, 0.1219], ["Cl", "8j", 0.1231, 0.3358, 0.3616]], "relaxed_in": "r²SCAN+U+rVV10 (U = 1.7 eV on Mn)", "starting_structure": "a calculated one from the Alexandria database"}, "values": {"sites": {"Mn": {"Vzz_1e21_V_per_m2": 1.41, "asymmetry": 0.1, "isotope": "55Mn", "quadrupole_coupling_size_MHz": 11.3, "highest_NQR_line_MHz": 3.37}, "Sn1": {"Vzz_1e21_V_per_m2": 2.95, "asymmetry": 0.19}, "Sn2": {"Vzz_1e21_V_per_m2": 5.03, "asymmetry": 0.03}, "Sn3": {"Vzz_1e21_V_per_m2": 3.03, "asymmetry": 0.13}, "Cl1": {"Vzz_1e21_V_per_m2": -1.94, "asymmetry": 0.5, "Vzz_axis": "at 61° to its shortest bond (to Sn)", "isotope": "35Cl", "quadrupole_coupling_size_MHz": 3.84, "highest_NQR_line_MHz": 2.0}, "Cl2": {"Vzz_1e21_V_per_m2": -3.98, "asymmetry": 0.67, "Vzz_axis": "at 51° to its shortest bond (to Mn)", "isotope": "35Cl", "quadrupole_coupling_size_MHz": 7.86, "highest_NQR_line_MHz": 4.21}, "Cl3": {"Vzz_1e21_V_per_m2": -3.8, "asymmetry": 0.71, "Vzz_axis": "at 51° to its shortest bond (to Mn)", "isotope": "35Cl", "quadrupole_coupling_size_MHz": 7.51, "highest_NQR_line_MHz": 4.05}, "Cl4": {"Vzz_1e21_V_per_m2": 0.67, "asymmetry": 0.89, "Vzz_axis": "at 43° to its shortest bond (to Sn)", "isotope": "35Cl", "quadrupole_coupling_size_MHz": 1.31, "highest_NQR_line_MHz": 0.739}}}, "ground_state": {"method": "r²SCAN+U+rVV10", "program": "dft", "energy_above_hull_meV_per_atom": 88, "magnetic_order": "ferromagnetic", "kind_of_order_is_decided_in_this_method": false}, "notes_on_the_results": {"notes": ["By Löwdin's projections, Cl1's p orbital along the axis of Vzz holds 1.84 electrons, and the two across it 1.78 each on average; Cl2's p orbital along the axis of Vzz holds 1.89 electrons, and the two across it 1.81 each on average; Cl3's p orbital along the axis of Vzz holds 1.89 electrons, and the two across it 1.81 each on average. These counts move charge from anions to cations, so they compare only between sites with like neighbours, and to about 0.03 electron. In our tests an imbalance of under 0.2 electron followed the gradient poorly.", "Where the asymmetry is near 1, Vzz's sign and axis say little.", "The remaining notes are on the crystal's structure and ground state.", "The magnetic order is undecided, since the lowest states are too close to rank with confidence. The spins lie 7.2 Å or more apart and hardly couple, so they would be paramagnetic at all but the lowest temperatures."]}, "run_times": {"this_property": ["r²SCAN+U+rVV10 single point with electric field gradients (18 atoms, 96 k-points, spin-polarised): 72 s on 16 vCPUs (Intel Xeon).", "r²SCAN+U+rVV10 single point (18 atoms, 96 k-points, spin-polarised): 88 s on 16 vCPUs (Intel Xeon).", "Together these used 43 vCPU-minutes."]}}